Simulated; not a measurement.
{"series": "Li through openings in monolayer 1T-PtSe₂", "what_changes": "the opening", "about": "These values are gathered from the members' own records, and the series may have further members that aren't given here. A pair of members is compared in the methods that have both. The methods disagree on it if two put it in opposite orders, each by more than any stated margin, and it's otherwise too close to tell if one is within that margin. Signs are counted likewise. A percentage is null where the mean size is within the margin. Agreement between methods doesn't show that they're right.", "quantities": [{"quantity": "the barrier for one neutral atom to pass through, from where it lands on the upper face (0 where it falls into the opening; a low one can hide a deep trap, as it leaves out the energy to get away), in eV", "methods_and_checks": ["Plane-wave PAW DFT in our DFT code, on a neutral, free-standing sheet. r²SCAN+rVV10 (in TaS₂ and NbS₂, rev-vdW-DF2) relaxed the minima and paths, which the learned potential PET-MAD-S 1.6 proposed, and the other functionals are single points at its structures. The barriers are unchecked, as we found no measured one for a metal's passage through a known opening. Against related measurements, mostly on supported sheets or bulk crystals, r²SCAN+rVV10 missed two of our marks. Taking a top under the free atom's energy plus 0.3 eV as passable, it gave 4 of 5 reported outcomes (3 of them inferred with DFT's help), but not the only one that was blocked, Au at bilayer silica. For K on graphene it gave a binding 46% (0.46 eV) stronger, and a height just over 7% lower, than those on graphite, against marks of 25% and 7%. It met our marks on 6 bond lengths in graphene's holes (1.2% off on average; 4 are EXAFS fits of N-doped carbon powders) and on adatoms' sites and magnetism (5 of 6 right, but not Co's site). The search can miss a lower path or minimum. A second one, with other random starts and twice the effort, moved 5 of 58 random cases' barriers by over 0.1 eV: one down by 0.4 eV (53%), and four up by 8 to 14%. Another learned potential led DFT to a barrier over 0.1 eV lower in 2 of 27 (by 4 to 5%), and to such a deeper minimum in 1 of 28 (by 7% of its binding). Cells about twice as large moved 10 barriers by 0.05 eV on average (1.5% of their mean, but 45% of the smallest), and their binding energies by up to 7%, though the cases that depend most on the k-mesh weren't among them. In 4 cases VASP, on the same structures, differed by up to 0.02 eV in the barrier (at most 8%) and up to 0.13 eV in the binding energy (29% of that one)."], "members": [{"member": "no defect", "r²SCAN+rVV10": 1.87, "HSE06+rVV10": 1.81, "rev-vdW-DF2": 1.72, "RPBE": 1.61}, {"member": "one Pt vacancy", "note": "A trap lies on the path, out of which the atom has to climb about 1.3 eV in r²SCAN+rVV10, more than the barrier from above.", "r²SCAN+rVV10": 0.54, "HSE06+rVV10": 0.46, "rev-vdW-DF2": 0.52, "RPBE": 0.54}, {"member": "one Se vacancy in the upper face", "r²SCAN+rVV10": 1.18, "HSE06+rVV10": 1.15, "rev-vdW-DF2": 1.18, "RPBE": 1.18}, {"member": "two Se vacancies, one in each face and as close as they can be", "note": "The finer k-mesh moved r²SCAN+rVV10's barrier from 0.80 to 0.94 eV, so it probably depends on the cell's size too.", "r²SCAN+rVV10": 0.94, "HSE06+rVV10": 0.95, "rev-vdW-DF2": 0.94, "RPBE": 0.99}], "agreement": {"margin": 0.1, "all methods": {"on_each_member's_sign": {"agree": 4, "disagree": 0}, "on_each_pair's_order": {"agree": 6, "disagree": 0}}, "HSE06+rVV10 against r²SCAN+rVV10": {"on_each_member's_sign": {"agree": 4, "disagree": 0}, "on_each_pair's_order": {"agree": 6, "disagree": 0}, "mean_difference": -0.04, "mean_absolute_difference_as_percent_of_the_mean_size": 4.0, "mean_absolute_difference_in_changes_between_members_as_percent_of_their_mean_size": 7.1}, "rev-vdW-DF2 against r²SCAN+rVV10": {"on_each_member's_sign": {"agree": 4, "disagree": 0}, "on_each_pair's_order": {"agree": 6, "disagree": 0}, "mean_difference": -0.0425, "mean_absolute_difference_as_percent_of_the_mean_size": 3.8, "mean_absolute_difference_in_changes_between_members_as_percent_of_their_mean_size": 11.1}, "RPBE against r²SCAN+rVV10": {"on_each_member's_sign": {"agree": 4, "disagree": 0}, "on_each_pair's_order": {"agree": 6, "disagree": 0}, "mean_difference": -0.0525, "mean_absolute_difference_as_percent_of_the_mean_size": 6.8, "mean_absolute_difference_in_changes_between_members_as_percent_of_their_mean_size": 22.0}}}, {"quantity": "the atom's binding energy in the deepest minimum that was found at the opening with the sheet's atoms in their places, from the free atom (positive where it binds), in eV", "methods_and_checks": ["Plane-wave PAW DFT in our DFT code, on a neutral, free-standing sheet. r²SCAN+rVV10 (in TaS₂ and NbS₂, rev-vdW-DF2) relaxed the minima and paths, which the learned potential PET-MAD-S 1.6 proposed, and the other functionals are single points at its structures. The barriers are unchecked, as we found no measured one for a metal's passage through a known opening. Against related measurements, mostly on supported sheets or bulk crystals, r²SCAN+rVV10 missed two of our marks. Taking a top under the free atom's energy plus 0.3 eV as passable, it gave 4 of 5 reported outcomes (3 of them inferred with DFT's help), but not the only one that was blocked, Au at bilayer silica. For K on graphene it gave a binding 46% (0.46 eV) stronger, and a height just over 7% lower, than those on graphite, against marks of 25% and 7%. It met our marks on 6 bond lengths in graphene's holes (1.2% off on average; 4 are EXAFS fits of N-doped carbon powders) and on adatoms' sites and magnetism (5 of 6 right, but not Co's site). The search can miss a lower path or minimum. A second one, with other random starts and twice the effort, moved 5 of 58 random cases' barriers by over 0.1 eV: one down by 0.4 eV (53%), and four up by 8 to 14%. Another learned potential led DFT to a barrier over 0.1 eV lower in 2 of 27 (by 4 to 5%), and to such a deeper minimum in 1 of 28 (by 7% of its binding). Cells about twice as large moved 10 barriers by 0.05 eV on average (1.5% of their mean, but 45% of the smallest), and their binding energies by up to 7%, though the cases that depend most on the k-mesh weren't among them. In 4 cases VASP, on the same structures, differed by up to 0.02 eV in the barrier (at most 8%) and up to 0.13 eV in the binding energy (29% of that one)."], "members": [{"member": "no defect", "r²SCAN+rVV10": 2.09, "HSE06+rVV10": 2.0, "rev-vdW-DF2": 2.01, "RPBE": 1.71}, {"member": "one Pt vacancy", "r²SCAN+rVV10": 3.38, "HSE06+rVV10": 3.02, "rev-vdW-DF2": 3.18, "RPBE": 3.0}, {"member": "one Se vacancy in the upper face", "r²SCAN+rVV10": 2.86, "HSE06+rVV10": 2.9, "rev-vdW-DF2": 2.66, "RPBE": 2.37}, {"member": "two Se vacancies, one in each face and as close as they can be", "note": "The finer k-mesh moved r²SCAN+rVV10's barrier from 0.80 to 0.94 eV, so it probably depends on the cell's size too.", "r²SCAN+rVV10": 3.06, "HSE06+rVV10": 3.12, "rev-vdW-DF2": 2.86, "RPBE": 2.58}], "agreement": {"margin": 0.1, "all methods": {"on_each_member's_sign": {"agree": 4, "disagree": 0}, "on_each_pair's_order": {"agree": 5, "disagree": 0, "too_close_to_tell": 1}}, "HSE06+rVV10 against r²SCAN+rVV10": {"on_each_member's_sign": {"agree": 4, "disagree": 0}, "on_each_pair's_order": {"agree": 5, "disagree": 0, "too_close_to_tell": 1}, "mean_difference": -0.0875, "mean_absolute_difference_as_percent_of_the_mean_size": 4.8, "mean_absolute_difference_in_changes_between_members_as_percent_of_their_mean_size": 34.2}, "rev-vdW-DF2 against r²SCAN+rVV10": {"on_each_member's_sign": {"agree": 4, "disagree": 0}, "on_each_pair's_order": {"agree": 6, "disagree": 0}, "mean_difference": -0.17, "mean_absolute_difference_as_percent_of_the_mean_size": 6.0, "mean_absolute_difference_in_changes_between_members_as_percent_of_their_mean_size": 8.8}, "RPBE against r²SCAN+rVV10": {"on_each_member's_sign": {"agree": 4, "disagree": 0}, "on_each_pair's_order": {"agree": 6, "disagree": 0}, "mean_difference": -0.432, "mean_absolute_difference_as_percent_of_the_mean_size": 15.2, "mean_absolute_difference_in_changes_between_members_as_percent_of_their_mean_size": 10.6}}}]}